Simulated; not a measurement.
{"formula": "ZrSe3", "space_group": "P2_1/m", "property": "a calculation that gave no result", "of": {"calculation": "a search for hops corrected by DFT", "settings": {"ion": "Se", "by": "interstitial", "charge": 0, "directions": 1}}, "method": {"name": "a search for hops corrected by DFT, for the crystal as relaxed in r²SCAN+rVV10", "program": "UPET 0.3.1, and the DFT code"}, "caution": "The crystal's structure or ground state is in some doubt; see the notes after the results.", "structure": {"cell": {"a": 5.438, "b": 3.762, "c": 9.494, "beta": 97.56}, "sites": [["Zr", "2e", 0.2144, 0.25, 0.3435], ["Se", "2e", 0.0446, 0.25, 0.8267], ["Se", "2e", 0.6141, 0.25, 0.8326], ["Se", "2e", 0.737, 0.25, 0.4456]], "relaxed_in": "r²SCAN+rVV10", "starting_structure": "a measured one from the Crystallography Open Database"}, "ground_state": {"method": "r²SCAN+rVV10", "program": "dft", "energy_above_hull_meV_per_atom": 0, "magnetic_order": "none"}, "notes_on_the_results": {"notes": ["No barrier is given for interstitial Se in a neutral cell, since one candidate hop's saddle wasn't reached or wasn't sought, and the learned potential's rough energy halfway along it, 0.60 eV in this supercell, leaves open that this hop gives a lower path, once 0.15 eV is allowed for that energy's error. The search ran in the learned potential PET-MAD, in a supercell of 48 atoms that repeats every 10.3 Å, with the crystal's lattice held. The supercell is neutral, but its interstitial may pass charge to the crystal's bands, and a real one may be charged. As the potential relaxes it in this supercell, without DFT, the interstitial can rest in several forms. Form A is at (0.17, 0.57, 0.06), with 1 Zr at 2.83 Å and 2 Se at 2.34 Å. Form B, which is 0.21 eV higher, is a pair of Se atoms 2.33 Å apart that share one Se2 site. In r²SCAN+rVV10, form A is the lowest, and form B is 0.18 eV higher. Energies are counted from the interstitial's lowest form, and the potential's values, in the same supercell, are in brackets. Those values, all of the potential's other figures below and the lengths of the hops come from structures that the potential relaxed and DFT didn't. The interstitial's hops calculated in r²SCAN+rVV10 are one from form A to form B, of 1.36 Å, with its saddle at 0.22 eV (0.25); one from form B to form B, in which 3 atoms move together, by 1.30, 1.19 and 1.19 Å, at 0.31 eV (0.36); one from form A to form A, of 1.33 Å along b, at 0.56 eV (0.39). The potential's own energies, on structures that it relaxed and DFT didn't, give 0.39 eV in this supercell. Taken as they stand, DFT's give a path along b at 0.56 eV. That figure is at best an upper limit, and doesn't count as a value. The potential's own figures are also in doubt, since the interstitial's forms shift against each other by 0.21 eV between supercells of 48 and 288 atoms. Within one search, any second potential only recalculates the energies, with no atom moved, and its figures aren't given here.", "The remaining notes are on the crystal's structure and ground state.", "At its size, the gap in r²SCAN+rVV10 is typically 20 to 40% too narrow, by our tests, and can be under half the real one."]}, "run_times": {"this_calculation": ["The learned potential PET-MAD, relaxations and nudged elastic bands for an interstitial's hops, then single points of the smaller cell in PET-OMat (49 atoms, at least 22 paths, minima and saddles relaxed again with 289 atoms): 1.9 h on 16 vCPUs (Intel Xeon).", "The learned potential PET-MAD, finite-difference Hessian to precondition DFT's steps, 5 runs (49 atoms): 24 to 30 s each on 4 vCPUs (Intel Xeon), summing to 2.1 min.", "r²SCAN+rVV10 single point, 10 runs (49 atoms, 4 k-points, spin-polarised): 21 to 31 s each on 16 vCPUs (AMD EPYC), summing to 4.1 min.", "Together these used 32 vCPU-hours."]}}